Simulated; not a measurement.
{"step": "Co(iPr-amd)2* → Co(CH3CH(CH3)NC(CH3)NC(CH3)CH3)(iPr-amd)* + H*", "covered_by": "Co*, 32 in the cell, or 20.5 a nm²", "abbreviations": {"iPr-amd": "N,N'-diisopropylacetamidinate, C8H17N2"}, "face": "CoSi(100)", "about": "Part of a network of reactions for the thermal atomic layer deposition of CoSi on itself. The slab was cut from the crystal at rev-vdW-DF2's lattice (a = 4.419 Å), and is 7.5 Å thick, with its lowest 50% of atoms held and Co and Si outermost. In rev-vdW-DF2 it had the lowest surface energy, by only 1 to 3%, of 29 endings of 6 low-index faces that aren't polar, each in its smallest cell, at chemical potentials midway between those of the film's equilibria with its two neighbouring solids. In rev-vdW-DF2's tests of this slab with Cl, CO and an adatom, a finer k-mesh than the energies' moved an energy of adsorption by up to 0.008 eV (0.5%), a wider cell (where the site was the same) by 0.005 eV (0.3%), and more held layers by 0.01 eV (0.7%), where the percentages are of those energies' mean size. The clean slab has no moment in rev-vdW-DF2, but r²SCAN+rVV10 has a magnetic state that is 20 meV an atom lower, which isn't used.", "method": "Plane-wave PAW DFT in our DFT code. rev-vdW-DF2 made the structures and vibrations, from starts that learned potentials proposed, and r²SCAN+rVV10, optB88-vdW and RPBE are single points on those structures. optB88-vdW is close kin to rev-vdW-DF2, so their agreement shows little. RPBE has no dispersion, so it binds large fragments too weakly, to the slab and to each other. A star marks what is adsorbed. Energies are electronic, with no zero-point energy unless they say so. PET-MAD ran with D3 dispersion. The slab is Co64Si64, with its lowest 64 atoms held, in a cell of 1.56 nm² by 27.5 Å, with a dipole correction. Its k-mesh is 2×2 shifted for structures and 2×2 shifted for energies, which are extrapolated from a Gaussian smearing of 0.2 eV. Each energy had a search for lower electronic states. rev-vdW-DF2's also tested for a magnet, and the other methods have spin only where it found one. In a bond or a structure the slab's atoms are marked (s) and the layer's (l), and z is from the slab's highest atom under the layer alone. Atoms count as bonded within 1.22 times the sum of their covalent radii plus 0.1 Å, and hollows of different stacking aren't told apart. Wavenumbers are with the slab held still, so by the reduced mass the stretch of a bond to one of its atoms is too low, by up to about half where that atom is much the lighter. The layer is held still too, so the stretch of a heavy atom's bond to one of its light atoms can be several times too low. The layer serves as the surface. Its atoms stay near their places in the lowest arrangement found in which all touch the slab, and none of the slab's moves by over about 1.8 Å. Each energy is taken against that layer alone. Whatever the equation names is added to the whole layer. Whether such a layer would form, or last at a process's temperature, isn't tested here. Each reactant and product is at its lowest found, in a cell of its own with the whole layer.", "the_layer_alone_in_rev-vdW-DF2": {"copies_by_their_bonds": {"Co to 1 Co and 1 Si": 16, "Co to 2 Co and 3 Si": 8, "Co to 3 Co and 2 Si": 8}, "contacts_of_bonding_length_between_copies": {"Co–Co": 96}}, "search": "The learned potential PET-MAD began 18 scans and 40 guesses with the bonds half made, and refined the lowest. Another search began from a low pose of Co(iPr-amd)2* that DFT had relaxed. DFT tried only the lowest few paths, and a lower one may exist. Moves between sites are taken to be faster than the step.", "known_errors": ["Against 15 barriers of small molecules on Ru, Rh, Ir and NiAl, derived from measurements (three are those of functionals that match molecular beams, one of them RPBE), the mean absolute error was 0.41 eV (46% of the mean size) in rev-vdW-DF2, 0.50 (55%) in r²SCAN+rVV10, 0.35 (39%) in optB88-vdW and 0.16 (18%) in RPBE. On average rev-vdW-DF2 put the 7 from the gas 0.56 eV (77%) too low, the 5 splittings on the surface 0.29 eV (31%) too low and the 3 recombinations 0.28 eV (22%) too high. In rev-vdW-DF2, 29 differences between them of over 0.2 eV (0.87 on average) were 58% off, and 86% had the right sign. So rev-vdW-DF2 missed our pass mark (0.2 eV and 25%, with differences under 50% off and 85% right in sign). RPBE met it. Trends between faces are barely tested. No measured case had a halogen, a precursor or a large ligand, or was on Mo or a silicide.", "In all 26 whole reactions that were checked against tabulated enthalpies (of metal halides, carbonyls and RuO₄), all four methods put the way from the gaseous precursor to the film too far uphill, by a mean 1.6 to 1.9 eV a molecule (47% to 57% of the mean size). Their spread doesn't show this error, and how it's shared among the steps is unknown.", "That check is of clean faces. Among spectators only two values were checked, water's binding among O on Ru and CO's barrier to burning among O on Rh (with 0.44 of a layer, against the measured 0.5), and the mean absolute error was 0.18 eV (20% of the mean size) in rev-vdW-DF2, 0.33 (37%) in r²SCAN+rVV10, 0.18 (21%) in optB88-vdW and 0.27 (30%) in RPBE. These are too few for a pass.", "A lower arrangement may exist. A fragment that is no step's reactant has seldom had such a start.", "Of 161 random states and tops on covered faces, a search twice as long from another seed found one lower by over 0.1 eV for 29 (18%), by 1.12 eV at most, and only a higher one for 25. It found one for 1 of the 2 that had none.", "In 14 random cases with no spin in the narrower cells, VASP's r²SCAN+rVV10 gave the saddles' heights over their two ends within 0.008 eV of this program's on average (1.0% of their mean size), and 0.04 eV at worst."], "outcome": "The top is a saddle that was converged on DFT's forces, with a negative curvature along its mode. DFT relaxations from its two sides gave the structures before and after it. Those could stop at 0.05 eV/Å, so either may be a shelf and no true minimum.", "top_above_the_reactants_eV": {"covered": {"rev-vdW-DF2": 0.75, "optB88-vdW": 0.87, "RPBE": 1.0}, "clean": {"rev-vdW-DF2": 0.78, "r²SCAN+rVV10": 0.84, "optB88-vdW": 0.83, "RPBE": 0.84}}, "top_above_the_free_molecule_eV": {"covered": {"rev-vdW-DF2": -4.22, "optB88-vdW": -4.21, "RPBE": 0.52, "range": "4.74 eV, 159% of their mean size (0.01 eV without RPBE)", "signs": "differ, but only by RPBE's"}, "clean": {"rev-vdW-DF2": -3.57, "optB88-vdW": -3.6, "RPBE": 0.58}}, "rise_of_the_top_from_the_clean_face_eV": {"rev-vdW-DF2": -0.65, "optB88-vdW": -0.61, "RPBE": -0.07, "range": "0.58 eV, 131% of their mean size (0.04 eV without RPBE)", "signs": "agree"}, "rates": {"about": "By transition-state theory, at kT/h over the highest in free energy of the top and the two sides, with no tunnelling, diffusion or count of equivalent paths. Where two fragments meet, a constant is per site, and is to be multiplied by both coverages. The adsorbate's atoms vibrate harmonically on a rigid slab, with imaginary modes and those under 50 cm⁻¹ raised to that, which understates the entropy of what is loosely bound. They leave out the layer's own vibrations and the entropy of its arrangements. The products apart have no energy here, so no rise to them is counted.", "°C": [200, 300, 400], "forward": {"rev-vdW-DF2_zero_point_change_to_the_top_eV": -0.19, "rev-vdW-DF2_prefactor_over_the_top_at_300_°C_per_s": "2.9e+12", "log10_rate_constant_per_s": {"rev-vdW-DF2": [6.5, 7.6, 8.4], "r²SCAN+rVV10": [6.9, 7.9, 8.7], "optB88-vdW": [5.2, 6.5, 7.5], "RPBE": [3.8, 5.4, 6.5], "range": [3.1, 2.5, 2.2], "range_without_RPBE": [1.7, 1.4, 1.2]}}, "from_the_gas": {"about": "Of an ideal gas that is trapped at every collision, and then either leaves or takes this step, on 15 sites a nm².", "collisions_per_site_and_s_at_10_Pa": [4400.0, 4000.0, 3700.0], "log10_chance_per_collision": {"rev-vdW-DF2": [0.0, 0.0, 0.0], "optB88-vdW": [0.0, 0.0, 0.0], "RPBE": [-13.4, -12.7, -12.1], "range": [13.4, 12.7, 12.1], "range_without_RPBE": [0.0, 0.0, 0.0]}}}, "in_rev-vdW-DF2": {"apart": {"Co(iPr-amd)2*": "Co to 5 Co; N to 1 Co (×4)"}, "along_the_path": {"before": {"eV_against_the_top_on_the_structures_mesh": -0.75, "parting_C46–H47_Å": 1.1, "bonded": "Co to 5 Co; C to 1 Co; N to 1 Co (×4)"}, "top": {"eV_against_the_top_on_the_structures_mesh": 0.0, "parting_C46–H47_Å": 1.49, "bonded": "Co to 5 Co; C to 1 Co (×2); N to 1 Co (×4); H to 1 Co"}, "after": {"eV_against_the_top_on_the_structures_mesh": -0.45, "parting_C46–H47_Å": 2.31, "bonded": "Co to 5 Co; C to 1 Co (×2); N to 1 Co (×4); H to 3 Co"}}, "at_the_top": {"bonds_to_the_slab_Å": {"Co1–Co(l)": [2.37, 2.37, 2.42, 2.43, 2.71], "C6–Co(l)": [2.18], "N7–Co(l)": [1.87], "N18–Co(l)": [1.96], "N34–Co(l)": [1.99], "N45–Co(l)": [1.95], "C46–Co(l)": [2.19], "H47–Co(l)": [1.65]}, "own_bonds_Å": {"C2–C6": 1.52, "C6–N7": 1.39, "N7–C8": 1.48, "C8–C10": 1.52, "C8–C14": 1.54, "Co1–N18": 1.97, "C6–N18": 1.4, "N18–C19": 1.5, "C19–C21": 1.52, "C19–C25": 1.53, "C29–C33": 1.51, "C33–N34": 1.31, "N34–C35": 1.49, "C35–C37": 1.53, "C35–C41": 1.53, "Co1–N45": 2.0, "C33–N45": 1.39, "N45–C46": 1.43, "C46–C48": 1.51, "C46–C52": 1.52}, "bader_charge_e": -0.74, "bader_charges_e": {"Co1": 0.47, "C2": 0.01, "C6": 0.69, "N7": -1.0, "C8": 0.34, "C10": 0.01, "C14": 0.02, "N18": -1.04, "C19": 0.32, "C21": -0.01, "C25": 0.03, "C29": 0.02, "C33": 0.97, "N34": -1.11, "C35": 0.31, "C37": 0.01, "C41": 0.02, "N45": -1.12, "C46": 0.3, "C48": 0.01, "C52": 0.01}, "work_function_eV": {"the_layer_alone": 5.01, "with_it": 3.43}, "moment_of_the_cell_μB": {"the_layer_alone": 54.99, "with_it": 53.93}, "wavenumbers_cm-1": "864i 61 65 69 72 77 81 90 103 105 121 126 134 142 157 159 166 175 181 187 202 209 212 213 223 235 241 245 256 261 269 270 280 283 297 303 314 321 337 344 377 382 390 406 421 436 441 454 484 497 517 558 567 576 610 688 713 772 785 791 817 856 866 888 894 902 902 928 931 932 935 939 961 968 981 986 995 1003 1043 1070 1079 1091 1101 1106 1114 1120 1141 1148 1150 1187 1214 1218 1237 1266 1275 1277 1301 1307 1311 1316 1327 1330 1340 1342 1346 1350 1351 1358 1363 1364 1399 1402 1405 1407 1408 1409 1415 1418 1419 1425 1430 1432 1434 1436 1441 1443 1448 1450 1454 1456 1509 1521 2764 2807 2873 2881 2897 2906 2914 2917 2924 2939 2944 2947 2951 2962 2965 2966 2968 2974 2987 2999 3003 3003 3005 3006 3008 3013 3014 3017 3018 3028 3042 3055 3058", "structure_Å": "Co1 0.00 0.00 3.34; C2 -1.94 -3.67 4.75; H3 -2.83 -4.10 4.26; H4 -1.10 -4.33 4.50; H5 -2.10 -3.71 5.84; C6 -1.73 -2.26 4.23; N7 -2.86 -1.45 4.10; C8 -3.92 -1.67 5.11; H9 -4.22 -2.73 5.11; C10 -5.17 -0.85 4.83; H11 -5.89 -1.01 5.65; H12 -5.64 -1.14 3.88; H13 -4.94 0.23 4.77; C14 -3.41 -1.30 6.51; H15 -3.22 -0.22 6.57; H16 -4.17 -1.55 7.26; H17 -2.49 -1.82 6.78; N18 -0.45 -1.70 4.22; C19 0.59 -2.35 5.07; H20 0.60 -3.44 4.89; C21 1.98 -1.83 4.76; H22 2.72 -2.26 5.46; H23 2.30 -2.14 3.74; H24 2.03 -0.73 4.84; C25 0.29 -2.08 6.55; H26 -0.63 -2.56 6.89; H27 0.20 -0.99 6.72; H28 1.11 -2.46 7.17; C29 1.36 2.19 6.39; H30 2.16 1.64 6.90; H31 0.40 1.87 6.80; H32 1.49 3.26 6.63; C33 1.39 1.94 4.91; N34 2.45 1.77 4.17; C35 3.82 1.95 4.72; H36 4.45 1.96 3.80; C37 4.06 3.30 5.40; H38 3.57 4.11 4.83; H39 5.14 3.51 5.40; H40 3.71 3.34 6.44; C41 4.32 0.75 5.53; H42 5.35 0.96 5.87; H43 3.71 0.54 6.42; H44 4.35 -0.15 4.90; N45 0.15 1.75 4.29; C46 -0.95 2.64 4.47; H47 -1.46 3.06 3.14; C48 -2.22 2.00 4.98; H49 -2.38 1.01 4.52; H50 -3.09 2.64 4.77; H51 -2.14 1.87 6.07; C52 -0.67 4.01 5.07; H53 0.29 4.43 4.72; H54 -1.47 4.71 4.76; H55 -0.68 3.97 6.17; Co(l) -0.71 -2.08 2.31; Co(l) -1.40 0.39 1.47; Co(l) 0.81 -0.57 1.19; Co(l) -0.22 2.24 2.44; Co(l) 2.19 1.20 2.29; Co(l) -3.15 -0.98 2.31"}}, "notes": ["Each method takes the free molecule at its own lowest spin, with 1 unpaired electron in rev-vdW-DF2, but 3 in r²SCAN+rVV10 and 3 in RPBE. On the surface they all began from rev-vdW-DF2's spin, so one that favours another may bind it too weakly, by up to several tenths of an eV."], "doubts": ["Some of these results are doubtful; see the notes after them."], "notes_on_the_results": {"doubts": ["Co(iPr-amd)2* has a moment, but r²SCAN+rVV10 would make the whole slab a magnet. So that method ran without spin, and its energy includes rev-vdW-DF2's change with spin, of -6.08 eV.", "Co(iPr-amd)2* has a moment in RPBE that differs from rev-vdW-DF2's by over 2 μB, so that energy may include the slab's own magnetism.", "Co(iPr-amd)2* on the clean face has a moment, but r²SCAN+rVV10 would make the whole slab a magnet. So that method ran without spin, and its energy includes rev-vdW-DF2's change with spin, of -0.08 eV.", "The top has a moment, but r²SCAN+rVV10 would make the whole slab a magnet. So that method ran without spin, and its energy includes rev-vdW-DF2's change with spin, of -5.88 eV.", "The top has a moment in RPBE that differs from rev-vdW-DF2's by over 2 μB, so that energy may include the slab's own magnetism.", "The layer alone has a moment, but r²SCAN+rVV10 would make the whole slab a magnet. So that method ran without spin, and its energy includes rev-vdW-DF2's change with spin, of -6.51 eV.", "The clean face's top has a moment, but r²SCAN+rVV10 would make the whole slab a magnet. So that method ran without spin, and its energy includes rev-vdW-DF2's change with spin, of -0.00 eV."]}, "run_times": ["a search for a fragment's layers with the learned potential PET-MAD (165 atoms): 9,446 s on 16 vCPUs (AMD EPYC).", "anneals by molecular dynamics, and relaxations with a learned potential, and not DFT (160 atoms): 124 s on one shared H100.", "relaxations with a learned potential, and not DFT (160 atoms): 2 s on one shared H100.", "rev-vdW-DF2 relaxation of a slab in our DFT code, 4 runs (160 atoms): 483 to 549 s each on 16 vCPUs (AMD EPYC).", "rev-vdW-DF2 single point on a slab in our DFT code, with a search for lower electronic states, 6 runs (160 to 215 atoms): 83 to 1,414 s each on 16 vCPUs (AMD EPYC, Intel Xeon).", "a search for a fragment's poses with the learned potential PET-MAD (215 atoms): 5,576 s on 16 vCPUs (AMD EPYC).", "a search for a step's saddles with the learned potential PET-MAD, 2 runs (215 atoms): 2,922 to 3,284 s each on 16 vCPUs (Intel Xeon).", "rev-vdW-DF2 search for a saddle and its ends in our DFT code, with the learned potential PET-MAD choosing the steps, 2 runs (215 atoms): 3,750 to 7,263 s each on 16 vCPUs (AMD EPYC, Intel Xeon).", "r²SCAN+rVV10 single point on a slab in our DFT code, with a search for lower electronic states, 2 runs (160 to 215 atoms): 385 to 435 s each on 16 vCPUs (AMD EPYC, Intel Xeon).", "optB88-vdW single point on a slab in our DFT code, with a search for lower electronic states, 2 runs (160 to 215 atoms): 608 to 1,753 s each on 16 vCPUs (AMD EPYC).", "RPBE single point on a slab in our DFT code, with a search for lower electronic states, 2 runs (160 to 215 atoms): 1,016 to 1,449 s each on 16 vCPUs (AMD EPYC).", "rev-vdW-DF2 force constants of an adsorbate by finite differences in our DFT code, 10 runs (215 atoms): 1,973 to 5,690 s each on 16 vCPUs (AMD EPYC, Intel Xeon)."]}